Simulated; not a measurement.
{"formula": "NaB3H8", "space_group": "Pmn2_1", "property": "lattice thermal conductivity", "of": {"temperature_K": 600}, "method": {"name": "the phonons' Boltzmann equation with three-phonon, four-phonon and isotope scattering, and wave-like tunnelling between branches, on forces from r²SCAN+rVV10", "program": "The DFT code, phono3py 4.13 and FourPhonon 1.3, with our own scripts for the force constants", "known_error": "In our tests near 300 K, some in PBEsol, crystals that were too anharmonic for this method or had imaginary modes came out at 0.3 to 4 times the measured value."}, "notes": ["An element's sites are numbered in the order in which the structure lists them.", "Wavevectors q are in the reciprocal axes of the conventional cell.", "The remaining notes are on the crystal's structure and ground state.", "The gap in r²SCAN+rVV10 is typically 20 to 30% too narrow, by our tests."], "caution": "Some of these results are doubtful; see the notes after them.", "structure": {"cell": {"a": 7.587, "b": 5.768, "c": 4.394}, "sites": [["Na", "2a", 0, 0.0698, 0], ["B", "2a", 0, 0.496, 0.3828], ["B", "4b", 0.117, 0.7478, 0.5036], ["H", "2a", 0, 0.3206, 0.5338], ["H", "2a", 0, 0.4669, 0.1116], ["H", "4b", 0.1747, 0.7689, 0.7575], ["H", "4b", 0.1806, 0.5525, 0.4315], ["H", "4b", 0.1845, 0.8719, 0.3156]], "relaxed_in": "r²SCAN+rVV10", "starting_structure": "a measured one from the Crystallography Open Database"}, "values": {"conductivity_W_per_m_K": null}, "ground_state": {"method": "r²SCAN+rVV10", "program": "dft", "energy_above_hull_meV_per_atom": 56, "magnetic_order": "none"}, "notes_on_the_results": {"notes": ["The conductivity isn't settled, since at 600 K the calculated widths of its phonons are on average 41.5% of their frequencies, counting none as over 100%, and we trust this perturbation theory only up to 8%. Without four-phonon scattering, whose calculated rates are unsure once they are so high, the mean width would be 8.3%. The fitted force constants give no imaginary phonon.", "The solution itself came to 2.11 W/(m K), as a mean over directions. That and the figures below may be far off, and count as no values. In our tests, crystals that were too anharmonic mostly came out at 0.4 to 0.9 times their measured conductivities, but CuI at 4 times. The force constants were fitted to the forces in 70 randomly displaced supercells, with Born charges found by perturbation theory with r²SCAN.", "By direction, the solution came to 1.52 W/(m K) along a, 2.15 along b and 2.66 along c.", "The heat capacity is 3.21 MJ/(m³ K). In displacements as large as classical thermal motion's, the cubic forces are 26% of the harmonic ones. The strongest bonds set that figure, which says little of a loosely held atom. Over all the modes, most of which carry little heat, the phonons' widths are on average 41.5% of their frequencies, and would be 8.3% without four-phonon scattering. Four-phonon collisions make 36% of the scattering of those that carry the heat.", "Half of the heat is carried by phonons below 54 cm⁻¹, and nine tenths below 128, in a spectrum that reaches 2558 and whose widest gap runs from 1472 to 2208. Half is carried by free paths of over 1.8 nm, in modes that hold 0.38% of the heat capacity. Half is carried by phonons that are faster than 2.7 km/s, and half by those that live longer than 0.64 ps. These medians follow whichever modes still carry the heat, so more scattering can raise them.", "By frequency, 22% of the heat is carried below 40 cm⁻¹, and from there, in steps of 20 cm⁻¹, the shares are 36, 17, 7, 7, 4 and 4%, with 5% above 160. By branch, counted from the lowest at each wavevector, the first 6 carry 24, 21, 32, 4, 5 and 2%, and the other 66 together 12%.", "These are the 8 modes with the largest shares of the heat on this mesh of 245 wavevectors, each with its number of equivalent wavevectors, its frequency, speed and lifetime, and their joint share: branch 3 at q = (0, 0, 1/7), ×2, 54 cm⁻¹, 4.6 km/s, 2.4 ps, 12.6%; branch 1 at q = (1/5, 0, 0), ×2, 28 cm⁻¹, 3.1 km/s, 3.0 ps, 5.6%; branch 3 at q = (1/5, 0, 1/7), ×4, 70 cm⁻¹, 4.2 km/s, 0.75 ps, 5.0%; branch 1 at q = (0, 1/7, 1/7), ×4, 40 cm⁻¹, 2.7 km/s, 1.4 ps, 3.7%; branch 3 at q = (1/5, 0, 0), ×2, 45 cm⁻¹, 4.6 km/s, 0.86 ps, 3.5%; branch 3 at q = (0, 1/7, 0), ×2, 47 cm⁻¹, 5.5 km/s, 0.66 ps, 3.4%; branch 2 at q = (1/5, 1/7, 1/7), ×8, 50 cm⁻¹, 2.6 km/s, 0.71 ps, 3.1%; branch 2 at q = (1/5, 1/7, 0), ×4, 38 cm⁻¹, 2.8 km/s, 1.1 ps, 3.0%. The modes nearest Γ also stand for the longer waves that the mesh misses, so their shares, and those of the lowest frequencies, depend on the mesh. The four-phonon rates are sampled at random, so the lifetime and share of a mode that is scattered mostly that way can be far off.", "It would be 7% higher without four-phonon scattering, the same with one isotope of each element, and the same by relaxation times, which treat every collision as resisting the flow. Tunnelling between modes gives 92% of it, or 2.0 W/(m K), which is left out of the shares of the heat above. In grains of 100 nm, whose walls scatter every phonon, it is 2.10 W/(m K), or 100% as much. That includes 2.0 W/(m K) of tunnelling, which was calculated again with the walls' scattering added to the modes' widths. Of the heat in those grains, tunnelling aside, half is carried below 54 cm⁻¹ and nine tenths below 131, and the lowest three branches carry 76%. With tunnelling, the conductivity within such a grain is 1.51 W/(m K) along a, 2.15 along b and 2.65 along c. Tunnelling isn't calculated again for the mean values without four-phonon scattering and with one isotope of each element, but is held at 2.0 W/(m K).", "By the fitted force constants, the lowest optical mode at Γ is 69 cm⁻¹, moving the atoms mostly along a, with 52% of its kinetic energy on Na, 33% on B (21% on B2 and 12% on B1) and 15% on H; and the lowest mode of the waves that double the cell, at q = (0, 1/2, 0), is 37 cm⁻¹, moving the atoms mostly along a, with 82% of its kinetic energy on Na. Under 40 cm⁻¹ the fit can be off by tens of cm⁻¹, and can hide a weak instability. A mode can be low because its atoms are heavy, so these shares needn't show which atom is held most loosely.", "At 600 K its phonons are strongly damped. Heat then also shifts their frequencies, which is left out, and can change the value by a third or more. The widths and the four-phonon share may be too high, and the conductivity too low, since the crystal has stiff bonds, with phonons up to 2558 cm⁻¹, and where such bonds swing, as in a molecular ion, this method can overstate four-phonon scattering. Hydrogen's zero-point motion is large, and its effect on the force constants is left out. In our test, r²SCAN gave LiH 1.5 times its measured conductivity, and NaH 3 times a pressed pellet's.", "A separate calculation of its harmonic spectrum, by frozen waves, found no imaginary mode at its own wavevectors.", "The remaining notes are on the crystal's structure and ground state.", "Its volume ends 8% smaller than in the measured structure from which it began, which is beyond the usual error."]}, "run_times": {"this_property": ["Drawing of randomly displaced supercells: 3 s on 4 vCPUs (AMD EPYC).", "r²SCAN+rVV10 single point, 74 runs: from 5 s (72 atoms, 12 k-points) to 18 s (120 atoms, 3×3×3 k-mesh) on 16 vCPUs (AMD EPYC), summing to 11 min.", "r²SCAN DFPT permittivity and Born charges with their ground state (24 atoms, 48 k-points, further k-points of its own for the field's response): 7 s on 16 vCPUs (AMD EPYC).", "phono3py and FourPhonon, phonon Boltzmann transport with three-phonon scattering and randomly sampled four-phonon processes, after a fit of force constants to given forces (24 atoms, 245 three-phonon q-points): 7.8 min on 16 vCPUs (AMD EPYC).", "Together these used 5.1 vCPU-hours."]}}